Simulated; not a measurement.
{"formula": "Au2InSb", "space_group": "Amm2", "property": "electric field gradients and quadrupole couplings", "method": {"name": "r²SCAN", "program": "dft", "known_error": "These runs use's own PAW data, which differ from the ground state's."}, "notes": ["The gradients are for atoms at rest. Vzz is the tensor's principal value of largest size. A coupling is the size of eQVzz/h, for the isotope's tabulated quadrupole moment Q (Stone, IAEA, INDC(NDS)-0833, 2021). A site's number counts its element's sites in the structure's order.", "Spin–orbit coupling is left out, which can move the gradients at and beside Au, In and Sb. In our tests it moved some heavy elements' by next to nothing, and Bi's in Bi₂Se₃ by over half."], "caution": "Some of these results are doubtful; see the notes after them.", "structure": {"cell": {"a": 4.042, "b": 4.009, "c": 10.82}, "sites": [["Au", "2a", 0, 0, 0], ["Au", "2b", 0.5, 0, 0.1969], ["In", "2a", 0, 0, 0.738], ["Sb", "2b", 0.5, 0, 0.4539]], "relaxed_in": "r²SCAN", "starting_structure": "a calculated one from the Alexandria database"}, "values": {"sites": {"Au1": {"Vzz_1e21_V_per_m2": -4.71, "asymmetry": 0.52, "Vzz_axis": "along a", "isotope": "197Au", "quadrupole_coupling_size_MHz": 62.3, "highest_NQR_line_MHz": 32.5}, "Au2": {"Vzz_1e21_V_per_m2": 7.8, "asymmetry": 0.44, "Vzz_axis": "along b", "isotope": "197Au", "quadrupole_coupling_size_MHz": 103, "highest_NQR_line_MHz": 53.2}, "In": {"Vzz_1e21_V_per_m2": 3.26, "asymmetry": 0.14, "isotope": "115In", "quadrupole_coupling_size_MHz": 60.8, "highest_NQR_line_MHz": 10.1}, "Sb": {"Vzz_1e21_V_per_m2": -5.58, "asymmetry": 0.87, "isotope": "121Sb", "quadrupole_coupling_size_MHz": 73.3, "highest_NQR_line_MHz": 19.8}}}, "ground_state": {"method": "r²SCAN", "program": "dft", "energy_above_hull_meV_per_atom": 57, "magnetic_order": "none"}, "notes_on_the_results": {"notes": ["By Löwdin's projections in the DFT code, Au1's d orbitals hold 9.64 electrons, and dxy + dx²−y² − (dxz + dyz)/2 − dz² is +0.01, with z along the axis of Vzz; Au2's d orbitals hold 9.65 electrons, and dxy + dx²−y² − (dxz + dyz)/2 − dz² is −0.01, with z along the axis of Vzz. These counts move charge from anions to cations, so they compare only between sites with like neighbours, and to about 0.03 electron. A positive imbalance makes Vzz more positive, but uneven p orbitals, which aren't counted, often outweigh it.", "The gradient at Au1 and Au2 is less sure than the known error says. Those of linear gold(I) were 11 to 38% too small, and those of square-planar gold(III) up to 1.9 mm/s off, most of all where the measured one is near zero.", "At In and Sb, a coarser mesh of k-points may change the gradient by up to a quarter, or by 0.04 × 10²¹ V/m² where it is small.", "Where the asymmetry is near 1, Vzz's sign and axis say little.", "The remaining notes are on the crystal's structure and ground state.", "The crystal lies 57 meV per atom above another structure of this formula, one built by analogy with a form of Pt₂InSb, in space group P-6m2."]}, "run_times": {"this_property": ["r²SCAN single point with electric field gradients (4 atoms, 11,760 k-points): 58 s on 16 vCPUs (Intel Xeon).", "r²SCAN single point with electric field gradients on a coarser k-mesh as a check (4 atoms, 4,500 k-points): 2.6 min on 4 vCPUs (Intel Xeon).", "r²SCAN single point (4 atoms, 2,496 k-points): 74 s on 4 vCPUs (Intel Xeon).", "Together these used 31 vCPU-minutes."]}}